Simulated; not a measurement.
{"formula": "Ra(HF2)2", "space_group": "Fddd", "property": "spin–orbit splittings at the band edges", "method": {"name": "r²SCAN with spin–orbit coupling", "program": "dft", "known_error": "In our tests on 11 semiconductors with no atom heavier than tellurium, r²SCAN's split-off energies were typically 5% under the measured ones (in Carrier and Wei, arXiv:cond-mat/0403409), while its gaps are usually too narrow, and its spin splittings have had only one test against measurement (Sakano et al., arXiv:1205.3005)."}, "notes": ["The bands, and so the gap, were made self-consistent with spin–orbit coupling, with no atom moved.", "The crystal has an inversion, which with time reversal keeps every level twofold, so no band's spins are split.", "Coordinates of k are in the reciprocal axes of the conventional cell.", "The remaining notes are on the crystal's structure and ground state.", "Nearly all the compounds of Ra from which the hull is built are copies of like elements' compounds, so a missing competing phase is likelier than usual.", "The gap of a halide in r²SCAN is typically 25 to 35% too narrow, by our tests.", "With spin–orbit coupling a gap in r²SCAN is usually too narrow, so it needn't be nearer the real one than the gap without."], "values": {"r²SCAN_gap_without_the_coupling_eV": 7.6, "r²SCAN_gap_with_the_coupling_eV": 7.45, "valence_top_at": "near k = (0, 0, 0.37)", "conduction_bottom_at": "Γ", "valence_spin_splitting_meV": 0, "valence_spin_splitting_coefficient_α_eV_Å": 0, "conduction_spin_splitting_meV": 0, "conduction_spin_splitting_coefficient_α_eV_Å": 0}, "structure": {"origin_choice": 2, "cell": {"a": 5.887, "b": 11.709, "c": 13.018}, "sites": [["Ra", "8a", 0.125, 0.125, 0.125], ["H", "16g", 0.125, 0.125, 0.4951], ["F", "32h", 0.0217, 0.312, 0.0032]], "relaxed_in": "r²SCAN", "starting_structure": "a guess, made by putting other elements into another crystal's structure, with its cell estimated from like compounds, by learned potentials and a fit to DFT's volumes"}, "ground_state": {"method": "r²SCAN", "program": "dft", "energy_above_hull_meV_per_atom": 0, "magnetic_order": "none"}, "notes_on_the_results": {"notes": ["Without the coupling, neither edge is a threefold level that lies clear of the other bands, so no split-off energy is given."]}, "run_times": {"this_property": ["r²SCAN+SOC single point with band energies (14 atoms, 45 k-points, with a search for the band edges over many further k-points): 42 s on 16 vCPUs (AMD EPYC)."]}}